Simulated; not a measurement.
{"formula": "MgSnAs2", "space_group": "I-42d", "property": "spin–orbit splittings at the band edges", "method": {"name": "r²SCAN with spin–orbit coupling", "program": "dft", "known_error": "In our tests on 11 semiconductors with no atom heavier than tellurium, r²SCAN's split-off energies were typically 5% under the measured ones (in Carrier and Wei, arXiv:cond-mat/0403409), while its gaps are usually too narrow, and its spin splittings have had only one test against measurement (Sakano et al., arXiv:1205.3005)."}, "notes": ["The bands, and so the gap, were made self-consistent with spin–orbit coupling, with no atom moved."], "caution": "The crystal's structure or ground state is in some doubt; see the notes after the results.", "structure": {"cell": {"a": 6.074, "c": 11.864}, "sites": [["Mg", "4a", 0, 0, 0], ["Sn", "4b", 0, 0, 0.5], ["As", "8d", 0.2498, 0.25, 0.125]], "relaxed_in": "r²SCAN+rVV10", "starting_structure": "a calculated one from the Materials Project"}, "values": {"r²SCAN_gap_without_the_coupling_eV": 1.03, "r²SCAN_gap_with_the_coupling_eV": 0.96, "valence_top_at": "Γ", "conduction_bottom_at": "Γ", "valence_split_off_energy_eV": 0.3, "valence_spin_splitting_meV": 1, "valence_spin_splitting_coefficient_α_eV_Å": 0.1, "conduction_spin_splitting_meV": 0, "conduction_spin_splitting_coefficient_α_eV_Å": 0.06}, "ground_state": {"method": "r²SCAN+rVV10", "program": "dft", "energy_above_hull_meV_per_atom": 0, "magnetic_order": "none"}, "notes_on_the_results": {"notes": ["Without the coupling, the valence edge at Γ has three levels within 103 meV. With it, the second pair of levels there lies 75 meV lower than the first, and the third 347 meV lower. That fits one threefold level which the crystal field has split, with a split-off energy of 299 meV, though the levels' orbitals weren't examined.", "Without the coupling, the conduction edge isn't a threefold level that lies clear of the other bands, so it gets no split-off energy.", "Spins at the valence edge: the band's two branches lie within 1 meV of each other. Near Γ they part by 2αk, with a linear coefficient α of 0.10 eV Å across [0 0 1] and next to nothing along it. The spins turn the opposite way to k as k goes round the point, in Dresselhaus's pattern. Their component along any one axis makes up at most 50% of their squared length, with each direction of k weighted by its splitting squared.", "Spins at the conduction edge: the band's two branches lie within 1 meV of each other. Near Γ they part by 2αk, with a linear coefficient α of 0.06 eV Å across [0 0 1] and next to nothing along it. The spins turn the opposite way to k as k goes round the point, in Dresselhaus's pattern. Their component along any one axis makes up at most 50% of their squared length, with each direction of k weighted by its splitting squared.", "The remaining notes are on the crystal's structure and ground state.", "At its size, the gap in r²SCAN+rVV10 is typically 20 to 40% too narrow, by our tests, and can be under half the real one."]}, "run_times": {"this_property": ["r²SCAN single point, 2 runs (8 atoms): 4 s (75 k-points) and 8 s (200 k-points) on 4 vCPUs (AMD EPYC).", "r²SCAN single point with band energies, 2 runs (8 atoms, 75 k-points): 5 s (bands at 3 k-points) and 12 s (bands at 49 k-points) on 4 vCPUs (AMD EPYC).", "r²SCAN+SOC single point with band energies (8 atoms, 75 k-points, with a search for the band edges): 52 s on 16 vCPUs (AMD EPYC).", "Together these used 16 vCPU-minutes."]}}